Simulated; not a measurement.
{"formula": "C20H16N6O8S2", "space_group": "P-1", "property": "Bader charges", "method": {"name": "r²SCAN+rVV10, with Bader's analysis of the density", "program": "our DFT code", "known_error": "In our tests on over 100 crystals, our DFT code's and VASP's mean charges of an element differed by 0.01 e in the median, and by about 0.3 e at most, in perchlorates, where our DFT code's match a calculation with all the electrons."}, "notes": ["Sites are numbered by element in the order of the structure's list, and are given only where an element's atoms differ by 0.05 e or more.", "A Bader charge is not an oxidation state: in a salt it's usually smaller, and in an alloy it also counts how the atoms share the space.", "Our own script averages the atoms' charges, and gives any maximum of the density on a bond between two like atoms of a non-metal or metalloid to those atoms."], "caution": "The crystal's structure or ground state is in some doubt; see the notes after the results.", "structure": {"cell": {"a": 6.44, "b": 7.251, "c": 12.274, "alpha": 74.91, "beta": 89.64, "gamma": 67.19}, "sites": [["C", "2i", 0.0011, 0.2223, 0.1979], ["C", "2i", 0.0374, 0.7287, 0.6077], ["C", "2i", 0.1184, 0.777, 0.6964], ["C", "2i", 0.1457, 0.7322, 0.5098], ["C", "2i", 0.3104, 0.8223, 0.6862], ["C", "2i", 0.3106, 0.239, 0.9238], ["C", "2i", 0.3411, 0.771, 0.4994], ["C", "2i", 0.4224, 0.8157, 0.5893], ["C", "2i", 0.413, 0.603, 0.1266], ["C", "2i", 0.4845, 0.437, 0.9666], ["H", "2i", 0.0833, 0.1425, 1.0079], ["H", "2i", 0.1064, 0.3133, 0.3833], ["H", "2i", 0.1597, 0.0556, 0.886], ["H", "2i", 0.2505, 0.3353, 0.0714], ["H", "2i", 0.2897, 0.5499, 0.1678], ["H", "2i", 0.374, 0.8603, 0.7552], ["H", "2i", 0.4237, 0.7696, 0.4224], ["H", "2i", 0.4286, 0.1496, 0.4173], ["O", "2i", 0.0535, 0.8549, 0.8721], ["O", "2i", 0.1448, 0.2987, 0.5823], ["O", "2i", 0.147, 0.3004, 0.1872], ["O", "2i", 0.154, 0.6808, 0.3316], ["N", "2i", 0.0459, 0.7012, 0.4136], ["N", "2i", 0.1744, 0.1405, 0.9376], ["N", "2i", 0.3315, 0.3449, 0.9948], ["S", "2i", 0.4873, 0.2476, 0.8173]], "relaxed_in": "r²SCAN+rVV10", "starting_structure": "a measured one from the Crystallography Open Database"}, "values": {"mean_charges_e": {"C": 0.33, "H": 0.28, "O": -0.89, "N": -0.78, "S": 0.36}, "charges_of_unlike_sites_e": {"C1": 1.75, "C2": 0.02, "C3": -0.01, "C4": 0.23, "C5": -0.02, "C6": 1.08, "C7": 0.0, "C8": 0.01, "C9": -0.2, "C10": 0.48, "H1": 0.54, "H2": 0.12, "H3": 0.52, "H4": 0.57, "H5": 0.19, "H6": 0.08, "H7": 0.11, "H8": 0.07, "O1": -1.28, "O2": -0.5, "O3": -1.27, "O4": -0.5, "N1": 0.36, "N2": -1.35, "N3": -1.36}, "mean_basin_volumes_Å3": {"C": 9.1, "H": 4.3, "O": 16.3, "N": 12.3, "S": 25.0}}, "ground_state": {"method": "r²SCAN+rVV10", "program": "our DFT code", "energy_above_hull_meV_per_atom": 316, "magnetic_order": "none"}, "notes_on_the_results": {"notes": ["The remaining notes are on the crystal's structure and ground state.", "Its volume ends 7% smaller than in the measured structure from which it began. The calculation leaves out thermal and zero-point expansion.", "In our tests on crystals of molecules, so narrow a gap in r²SCAN+rVV10 was typically 25 to 40% narrower than HSE06's, which may itself be too narrow."]}, "run_times": {"this_property": ["Our DFT code, r²SCAN+rVV10 single point with Bader charges (52 atoms, 90 k-points): 43 s on 16 vCPUs (Intel Xeon)."]}}